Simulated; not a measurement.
{"material": "monolayer SnSe₂ on TiSe₂", "family": "contacts to monolayer semiconductors", "design": {"channel": "SnSe2", "contact": "TiSe2", "face": null}, "system": "monolayer SnSe₂ on TiSe₂", "channel": "SnSe₂", "contact": "TiSe₂", "contact_structure": "1T", "contact_face": "(0001)", "method": "One unstrained sheet on a slab of the contact, relaxed in r²SCAN+rVV10 by our DFT code, with 0.1 eV of Gaussian smearing, from a structure that the learned potential PET-MAD had chosen and relaxed. The free sheet's HSE06 band edges, with spin–orbit shifts from r²SCAN in VASP, are placed by the electrostatic potential at the sheet's innermost atoms. The values are the cells' weighted mean.", "check_against_measurements": {"summary": "Against published spectra of 18 monolayers on clean conductors (such as those of Bruix et al.), hole barriers were 0.20 eV off (root mean square, and 0.64 at worst), and the change from one channel to another 0.13 eV off, while three monolayer transistors' electron barriers (Xing et al. and Liu et al.) were 0.16 to 0.63 eV under the calculated ones. The change from one contact to another is much less sure: in those spectra it was 0.23 eV off, no better than predicting no change (0.20), and in devices, mostly of thicker flakes that were calculated as one sheet, it was 0.34 eV off against 0.42, a gain that rests on one laboratory's series, with only 5 of 14 large calculated changes measured at half their size or more. One more measured contact gave no result, as its relaxation didn't settle. A later comparison, with one spectrum each of MoSSe, WSSe, PtTe₂, phosphorene, arsenene and PbI₂ (such as that of Sakano et al.), was worse: their hole barriers were 0.38 eV off (0.73 for phosphorene), and a change of channel 0.41 eV, against 0.73 for predicting none. Beyond those, only the dichalcogenides of Mo and W, PtSe₂, InSe and GaSe were compared. The other properties, the metallic compounds and most of the other contacts weren't.", "properties": {"electron barrier": {"bar": "missed, with an error of 0.23 eV in a change of contact in spectra, against 0.20 for predicting no change, though it met the bar in devices and, over all the spectra, for a change of channel", "least_change_taken_as_resolved": "0.45 eV"}, "hole barrier": {"bar": "missed, with an error of 0.23 eV in a change of contact in spectra, against 0.20 for predicting no change, though it met the bar in devices and, over all the spectra, for a change of channel", "least_change_taken_as_resolved": "0.45 eV"}}, "failed": {"a barrier's change between two contacts, against spectra": "an error in a change of 0.23 eV, against a bar of 0.40 and 0.20 for predicting no change, though it beat that against devices"}}, "limits": "This is an ideal, clean and static contact to an undoped sheet, unlike a metal that is evaporated straight onto one. The free sheet's edges are moved rigidly, which leaves out the contact's screening of the gap and the mixing of their states. Barriers read from transistors can be far lower. Only pure Fe, Co and Ni have spin, and no charge density wave is looked for, though a contact's free top layer can relax into one. The sheet can shift one thin slab's work function by up to about 0.3 eV.", "definitions": "The electron barrier is the sheet's conduction edge less the Fermi level, and the hole barrier the Fermi level less its valence edge. The spacing is between the two facing planes of atoms. The work of separation parts the two without letting either relax.", "free_sheet": {"structure": "1T", "lattice_A": [3.816, 3.816], "ionisation_energy_eV": 6.482, "electron_affinity_eV": 5.047}, "values": {"electron_barrier_eV": 0.364, "hole_barrier_eV": 1.071, "work_function_of_slab_underside_eV": 5.518, "vacuum_level_change_on_adding_sheet_eV": -0.102, "rigid_work_of_separation_J_per_m2": 0.241, "spacing_between_outer_planes_A": 3.43}, "cells": [{"contact_thickness": "2 layers", "contact_strains": [-0.012, -0.012], "area_A2": 201.79, "weight": 0.741, "values": {"electron_barrier_eV": 0.334, "hole_barrier_eV": 1.101, "work_function_of_slab_underside_eV": 5.482, "vacuum_level_change_on_adding_sheet_eV": -0.096, "rigid_work_of_separation_J_per_m2": 0.242, "spacing_between_outer_planes_A": 3.443}, "largest_force_eV_per_A": 0.034, "structure_from_learned_potential": {"cell_A": [[15.265, 0.0, 0.0], [-7.632, 13.22, 0.0], [0.0, 0.0, 29.9]], "symbols": ["Sn", "Se", "Se", "Sn", "Se", "Se", "Sn", "Se", "Se", "Sn", "Se", "Se", "Sn", "Se", "Se", "Sn", "Se", "Se", "Sn", "Se", "Se", "Sn", "Se", "Se", "Sn", "Se", "Se", "Sn", "Se", "Se", "Sn", "Se", "Se", "Sn", "Se", "Se", "Sn", "Se", "Se", "Sn", "Se", "Se", "Sn", "Se", "Se", "Sn", "Se", "Se", "Se", "Se", "Se", "Se", "Se", "Se", "Se", "Se", "Se", "Se", "Se", "Se", "Se", "Se", "Se", "Se", "Se", "Se", "Se", "Ti", "Ti", "Ti", "Ti", "Ti", "Ti", "Ti", "Ti", "Ti", "Ti", "Ti", "Ti", "Ti", "Ti", "Ti", "Ti", "Ti", "Ti", "Ti", "Se", "Se", "Se", "Se", "Se", "Se", "Se", "Se", "Se", "Se", "Se", "Se", "Se", "Se", "Se", "Se", "Se", "Se", "Se", "Se", "Se", "Se", "Se", "Se", "Se", "Se", "Se", "Se", "Se", "Se", "Se", "Se", "Se", "Se", "Se", "Se", "Se", "Se", "Ti", "Ti", "Ti", "Ti", "Ti", "Ti", "Ti", "Ti", "Ti", "Ti", "Ti", "Ti", "Ti", "Ti", "Ti", "Ti", "Ti", "Ti", "Ti", "Se", "Se", "Se", "Se", "Se", "Se", "Se", "Se", "Se", "Se", "Se", "Se", "Se", "Se", "Se", "Se", "Se", "Se", "Se"], "positions_A": [[7.699, 13.02, 21.323], [7.706, 15.227, 22.889], [9.605, 14.107, 19.733], [5.793, 16.32, 21.324], [5.789, 18.532, 22.885], [7.697, 17.434, 19.734], [3.881, 19.631, 21.31], [3.881, 21.83, 22.887], [5.782, 20.737, 19.726], [1.974, 22.931, 21.315], [1.972, 25.131, 22.898], [3.885, 24.036, 19.738], [11.512, 13.016, 21.332], [11.509, 15.23, 22.887], [13.417, 14.119, 19.756], [9.611, 16.322, 21.298], [9.607, 18.524, 22.878], [11.515, 17.426, 19.716], [7.699, 19.631, 21.305], [7.695, 21.83, 22.882], [9.606, 20.731, 19.722], [5.792, 22.935, 21.308], [5.793, 25.131, 22.895], [7.706, 24.044, 19.732], [15.337, 13.018, 21.325], [15.329, 15.228, 22.887], [17.237, 14.123, 19.728], [13.422, 16.33, 21.306], [13.42, 18.526, 22.882], [15.329, 17.43, 19.719], [11.512, 19.626, 21.306], [11.506, 21.823, 22.893], [13.432, 20.742, 19.75], [9.607, 22.932, 21.313], [9.609, 25.138, 22.893], [11.511, 24.03, 19.745], [19.147, 13.022, 21.312], [19.143, 15.218, 22.89], [21.064, 14.123, 19.735], [17.235, 16.32, 21.307], [17.238, 18.525, 22.883], [19.148, 17.415, 19.743], [15.337, 19.627, 21.31], [15.338, 21.829, 22.896], [17.237, 20.735, 19.725], [13.423, 22.937, 21.341], [13.415, 25.144, 22.9], [15.319, 24.046, 19.746], [-4.414, 11.824, 16.307], [-4.005, 8.336, 16.319], [-1.205, 10.422, 16.316], [1.614, 12.507, 16.321], [-0.789, 6.938, 16.308], [2.019, 9.038, 16.318], [4.838, 11.12, 16.301], [-0.402, 3.461, 16.295], [2.416, 5.557, 16.319], [5.223, 7.645, 16.286], [8.042, 9.722, 16.305], [0.009, -0.013, 16.324], [2.822, 2.078, 16.317], [5.635, 4.161, 16.322], [8.44, 6.249, 16.32], [6.036, 0.681, 16.286], [8.849, 2.774, 16.323], [11.661, 4.867, 16.287], [12.057, 1.385, 16.314], [-3.188, 10.169, 14.774], [-2.778, 6.699, 14.758], [0.034, 8.779, 14.783], [2.844, 10.868, 14.773], [0.435, 5.295, 14.767], [3.236, 7.383, 14.762], [6.056, 9.476, 14.756], [0.836, 1.818, 14.776], [3.648, 3.909, 14.782], [6.458, 5.994, 14.774], [9.272, 8.079, 14.776], [-6.399, 11.559, 14.773], [4.044, 0.431, 14.761], [6.865, 2.52, 14.773], [9.669, 4.604, 14.772], [-0.37, 12.252, 14.769], [10.07, 1.12, 14.782], [12.878, 3.211, 14.755], [5.657, 12.959, 14.774], [-2.402, 12.044, 13.228], [-1.996, 8.574, 13.228], [0.813, 10.652, 13.23], [3.623, 12.746, 13.235], [1.21, 7.179, 13.227], [4.021, 9.267, 13.224], [6.84, 11.356, 13.225], [1.62, 3.695, 13.232], [4.426, 5.781, 13.23], [7.243, 7.867, 13.227], [-5.214, 9.958, 13.232], [2.014, 0.22, 13.226], [4.831, 2.312, 13.231], [7.641, 4.394, 13.227], [10.45, 6.483, 13.227], [8.046, 0.914, 13.232], [10.847, 2.999, 13.228], [-1.595, 5.09, 13.221], [14.071, 1.606, 13.225], [-4.419, 11.828, 10.082], [-4.017, 8.349, 10.082], [-1.205, 10.437, 10.082], [1.607, 12.524, 10.082], [-0.803, 6.958, 10.082], [2.009, 9.045, 10.082], [4.82, 11.132, 10.082], [-0.402, 3.479, 10.082], [2.41, 5.566, 10.082], [5.222, 7.654, 10.082], [8.034, 9.741, 10.082], [0.0, 0.0, 10.082], [2.812, 2.087, 10.082], [5.624, 4.175, 10.082], [8.436, 6.262, 10.082], [6.026, 0.696, 10.082], [8.838, 2.783, 10.082], [11.649, 4.87, 10.082], [12.051, 1.392, 10.082], [-3.214, 10.205, 8.539], [-2.812, 6.726, 8.539], [0.0, 8.813, 8.539], [2.812, 10.9, 8.539], [0.402, 5.334, 8.539], [3.214, 7.422, 8.539], [6.026, 9.509, 8.539], [0.803, 1.855, 8.539], [3.615, 3.943, 8.539], [6.427, 6.03, 8.539], [9.239, 8.117, 8.539], [-6.427, 11.596, 8.539], [4.017, 0.464, 8.539], [6.829, 2.551, 8.539], [9.641, 4.638, 8.539], [-0.402, 12.292, 8.539], [10.043, 1.16, 8.539], [12.854, 3.247, 8.539], [5.624, 12.988, 8.539], [-2.41, 12.06, 7.0], [-2.009, 8.581, 7.0], [0.803, 10.668, 7.0], [3.615, 12.756, 7.0], [1.205, 7.19, 7.0], [4.017, 9.277, 7.0], [6.829, 11.364, 7.0], [1.607, 3.711, 7.0], [4.419, 5.798, 7.0], [7.231, 7.885, 7.0], [-5.222, 9.973, 7.0], [2.009, 0.232, 7.0], [4.82, 2.319, 7.0], [7.632, 4.407, 7.0], [10.444, 6.494, 7.0], [8.034, 0.928, 7.0], [10.846, 3.015, 7.0], [-1.607, 5.102, 7.0], [14.06, 1.624, 7.0]]}, "structure_after_dft": {"cell_A": [[15.265, 0.0, 0.0], [-7.632, 13.22, 0.0], [0.0, 0.0, 29.9]], "symbols": ["Sn", "Se", "Se", "Sn", "Se", "Se", "Sn", "Se", "Se", "Sn", "Se", "Se", "Sn", "Se", "Se", "Sn", "Se", "Se", "Sn", "Se", "Se", "Sn", "Se", "Se", "Sn", "Se", "Se", "Sn", "Se", "Se", "Sn", "Se", "Se", "Sn", "Se", "Se", "Sn", "Se", "Se", "Sn", "Se", "Se", "Sn", "Se", "Se", "Sn", "Se", "Se", "Se", "Se", "Se", "Se", "Se", "Se", "Se", "Se", "Se", "Se", "Se", "Se", "Se", "Se", "Se", "Se", "Se", "Se", "Se", "Ti", "Ti", "Ti", "Ti", "Ti", "Ti", "Ti", "Ti", "Ti", "Ti", "Ti", "Ti", "Ti", "Ti", "Ti", "Ti", "Ti", "Ti", "Ti", "Se", "Se", "Se", "Se", "Se", "Se", "Se", "Se", "Se", "Se", "Se", "Se", "Se", "Se", "Se", "Se", "Se", "Se", "Se", "Se", "Se", "Se", "Se", "Se", "Se", "Se", "Se", "Se", "Se", "Se", "Se", "Se", "Se", "Se", "Se", "Se", "Se", "Se", "Ti", "Ti", "Ti", "Ti", "Ti", "Ti", "Ti", "Ti", "Ti", "Ti", "Ti", "Ti", "Ti", "Ti", "Ti", "Ti", "Ti", "Ti", "Ti", "Se", "Se", "Se", "Se", "Se", "Se", "Se", "Se", "Se", "Se", "Se", "Se", "Se", "Se", "Se", "Se", "Se", "Se", "Se"], "positions_A": [[7.698, 13.02, 21.296], [7.701, 15.224, 22.876], [9.605, 14.115, 19.715], [5.79, 16.322, 21.304], [5.788, 18.53, 22.879], [7.701, 17.436, 19.725], [3.881, 19.633, 21.299], [3.878, 21.834, 22.879], [5.784, 20.733, 19.718], [1.975, 22.932, 21.29], [1.974, 25.131, 22.875], [3.89, 24.032, 19.716], [11.51, 13.019, 21.305], [11.51, 15.225, 22.881], [13.415, 14.125, 19.732], [9.609, 16.325, 21.298], [9.61, 18.528, 22.882], [11.512, 17.424, 19.712], [7.699, 19.63, 21.302], [7.698, 21.834, 22.874], [9.604, 20.726, 19.714], [5.788, 22.934, 21.297], [5.794, 25.136, 22.877], [7.705, 24.038, 19.714], [15.334, 13.018, 21.298], [15.332, 15.223, 22.875], [17.238, 14.125, 19.708], [13.421, 16.33, 21.3], [13.422, 18.528, 22.876], [15.329, 17.427, 19.71], [11.511, 19.626, 21.296], [11.514, 21.829, 22.875], [13.433, 20.73, 19.727], [9.606, 22.934, 21.296], [9.609, 25.141, 22.875], [11.506, 24.028, 19.717], [19.145, 13.021, 21.288], [19.146, 15.216, 22.877], [21.063, 14.122, 19.712], [17.236, 16.322, 21.296], [17.239, 18.527, 22.874], [19.147, 17.416, 19.727], [15.334, 19.628, 21.297], [15.336, 21.836, 22.875], [17.239, 20.73, 19.71], [13.423, 22.936, 21.301], [13.416, 25.14, 22.873], [15.325, 24.045, 19.715], [-4.413, 11.818, 16.272], [-4.004, 8.334, 16.282], [-1.204, 10.419, 16.276], [1.617, 12.501, 16.279], [-0.787, 6.934, 16.273], [2.02, 9.034, 16.281], [4.84, 11.117, 16.266], [-0.398, 3.454, 16.264], [2.418, 5.548, 16.283], [5.224, 7.64, 16.256], [8.045, 9.713, 16.271], [0.01, -0.019, 16.287], [2.828, 2.074, 16.278], [5.635, 4.157, 16.283], [8.443, 6.243, 16.283], [6.039, 0.673, 16.252], [8.849, 2.764, 16.284], [11.664, 4.861, 16.258], [12.054, 1.378, 16.277], [-3.2, 10.196, 14.731], [-2.794, 6.72, 14.729], [0.016, 8.805, 14.745], [2.832, 10.89, 14.734], [0.419, 5.321, 14.731], [3.224, 7.41, 14.732], [6.043, 9.499, 14.725], [0.824, 1.842, 14.74], [3.633, 3.935, 14.733], [6.445, 6.02, 14.737], [9.259, 8.103, 14.732], [-6.415, 11.585, 14.74], [4.032, 0.454, 14.728], [6.845, 2.544, 14.737], [9.655, 4.626, 14.741], [-0.382, 12.278, 14.728], [10.056, 1.148, 14.732], [12.869, 3.236, 14.726], [5.641, 12.983, 14.736], [-2.403, 12.041, 13.193], [-1.997, 8.567, 13.198], [0.814, 10.646, 13.198], [3.626, 12.74, 13.199], [1.211, 7.173, 13.198], [4.023, 9.26, 13.194], [6.841, 11.35, 13.196], [1.618, 3.689, 13.199], [4.426, 5.78, 13.198], [7.242, 7.862, 13.195], [-5.216, 9.954, 13.199], [2.014, 0.214, 13.198], [4.832, 2.306, 13.196], [7.642, 4.389, 13.199], [10.453, 6.476, 13.198], [8.045, 0.909, 13.196], [10.849, 2.997, 13.197], [-1.596, 5.085, 13.193], [14.07, 1.603, 13.196], [-4.419, 11.828, 10.125], [-4.017, 8.349, 10.125], [-1.205, 10.437, 10.125], [1.607, 12.524, 10.125], [-0.803, 6.958, 10.125], [2.009, 9.045, 10.125], [4.82, 11.132, 10.125], [-0.402, 3.479, 10.125], [2.41, 5.566, 10.125], [5.222, 7.654, 10.125], [8.034, 9.741, 10.125], [0.0, 0.0, 10.125], [2.812, 2.087, 10.125], [5.624, 4.175, 10.125], [8.436, 6.262, 10.125], [6.026, 0.696, 10.125], [8.838, 2.783, 10.125], [11.649, 4.87, 10.125], [12.051, 1.392, 10.125], [-3.214, 10.205, 8.591], [-2.812, 6.726, 8.591], [0.0, 8.813, 8.591], [2.812, 10.9, 8.591], [0.402, 5.334, 8.591], [3.214, 7.422, 8.591], [6.026, 9.509, 8.591], [0.803, 1.855, 8.591], [3.615, 3.943, 8.591], [6.427, 6.03, 8.591], [9.239, 8.117, 8.591], [-6.427, 11.596, 8.591], [4.017, 0.464, 8.591], [6.829, 2.551, 8.591], [9.641, 4.638, 8.591], [-0.402, 12.292, 8.591], [10.043, 1.16, 8.591], [12.854, 3.247, 8.591], [5.624, 12.988, 8.591], [-2.41, 12.06, 7.048], [-2.009, 8.581, 7.048], [0.803, 10.668, 7.048], [3.615, 12.756, 7.048], [1.205, 7.19, 7.048], [4.017, 9.277, 7.048], [6.829, 11.364, 7.048], [1.607, 3.711, 7.048], [4.419, 5.798, 7.048], [7.231, 7.885, 7.048], [-5.222, 9.973, 7.048], [2.009, 0.232, 7.048], [4.82, 2.319, 7.048], [7.632, 4.407, 7.048], [10.444, 6.494, 7.048], [8.034, 0.928, 7.048], [10.846, 3.015, 7.048], [-1.607, 5.102, 7.048], [14.06, 1.624, 7.048]]}}, {"contact_thickness": "2 layers", "contact_strains": [0.0344, 0.0344], "area_A2": 151.35, "weight": 0.259, "values": {"electron_barrier_eV": 0.451, "hole_barrier_eV": 0.984, "work_function_of_slab_underside_eV": 5.621, "vacuum_level_change_on_adding_sheet_eV": -0.117, "rigid_work_of_separation_J_per_m2": 0.236, "spacing_between_outer_planes_A": 3.392}, "largest_force_eV_per_A": 0.017, "structure_from_learned_potential": {"cell_A": [[0.0, 13.22, 0.0], [-11.449, -6.61, 0.0], [0.0, 0.0, 29.555]], "symbols": ["Sn", "Se", "Se", "Sn", "Se", "Se", "Sn", "Se", "Se", "Sn", "Se", "Se", "Sn", "Se", "Se", "Sn", "Se", "Se", "Sn", "Se", "Se", "Sn", "Se", "Se", "Sn", "Se", "Se", "Sn", "Se", "Se", "Sn", "Se", "Se", "Sn", "Se", "Se", "Se", "Se", "Se", "Se", "Se", "Se", "Se", "Se", "Se", "Se", "Se", "Se", "Se", "Ti", "Ti", "Ti", "Ti", "Ti", "Ti", "Ti", "Ti", "Ti", "Ti", "Ti", "Ti", "Ti", "Se", "Se", "Se", "Se", "Se", "Se", "Se", "Se", "Se", "Se", "Se", "Se", "Se", "Se", "Se", "Se", "Se", "Se", "Se", "Se", "Se", "Se", "Se", "Se", "Se", "Se", "Ti", "Ti", "Ti", "Ti", "Ti", "Ti", "Ti", "Ti", "Ti", "Ti", "Ti", "Ti", "Ti", "Se", "Se", "Se", "Se", "Se", "Se", "Se", "Se", "Se", "Se", "Se", "Se", "Se"], "positions_A": [[-11.54, 5.172, 20.919], [-11.545, 7.365, 22.506], [-9.628, 6.277, 19.349], [-7.723, 5.173, 20.927], [-7.72, 7.37, 22.509], [-5.813, 6.271, 19.347], [-9.626, 8.475, 20.946], [-9.625, 10.666, 22.551], [-7.72, 9.597, 19.374], [-11.538, 11.776, 21.0], [-11.551, 13.99, 22.555], [-9.635, 12.888, 19.423], [-5.812, 8.474, 20.928], [-5.797, 10.676, 22.517], [-3.911, 9.571, 19.348], [-7.716, 11.782, 20.98], [-7.708, 13.99, 22.543], [-5.828, 12.895, 19.362], [-9.632, 15.088, 20.99], [-9.638, 17.307, 22.521], [-7.745, 16.187, 19.373], [-2.001, 8.473, 20.951], [-2.003, 10.688, 22.503], [-0.096, 9.556, 19.377], [-3.903, 11.78, 20.916], [-3.904, 13.979, 22.5], [-1.998, 12.883, 19.334], [-5.814, 15.087, 20.933], [-5.817, 17.287, 22.507], [-3.9, 16.191, 19.349], [-1.997, 15.081, 20.93], [-2.013, 17.272, 22.53], [-0.071, 16.198, 19.381], [-3.909, 18.386, 20.936], [-3.914, 20.591, 22.514], [-1.984, 19.476, 19.388], [-0.002, 0.008, 16.005], [-0.89, 3.585, 15.967], [-3.531, 1.026, 16.009], [-6.186, -1.53, 15.979], [-8.828, -4.06, 15.973], [-1.754, 7.135, 15.958], [-4.402, 4.593, 15.99], [-7.049, 2.026, 15.972], [-9.697, -0.503, 15.933], [-2.643, 10.684, 16.006], [-5.294, 8.145, 15.994], [-7.928, 5.59, 15.993], [-10.555, 3.046, 15.962], [-1.479, 1.502, 14.526], [-2.366, 5.079, 14.494], [-4.986, 2.507, 14.518], [-7.632, -0.047, 14.486], [-10.3, -2.568, 14.482], [-3.241, 8.628, 14.514], [-5.881, 6.073, 14.52], [-8.495, 3.52, 14.496], [-11.154, 1.001, 14.472], [-4.114, -1.056, 14.527], [-6.778, -3.603, 14.509], [-9.406, 7.082, 14.516], [-0.584, 11.16, 14.52], [-2.062, -0.502, 13.052], [-2.944, 3.048, 13.037], [-5.567, 0.509, 13.035], [-8.219, -2.041, 13.013], [-10.877, -4.585, 13.031], [-3.829, 6.623, 13.03], [-6.454, 4.074, 13.032], [-9.095, 1.534, 13.008], [-0.306, 5.596, 13.006], [-4.698, 10.177, 13.04], [-7.346, 7.625, 13.033], [-9.989, 5.094, 13.035], [-1.186, 9.175, 13.026], [0.0, 0.0, 9.955], [-0.881, 3.559, 9.955], [-3.523, 1.017, 9.955], [-6.165, -1.525, 9.955], [-8.807, -4.068, 9.955], [-1.761, 7.118, 9.955], [-4.403, 4.576, 9.955], [-7.045, 2.034, 9.955], [-9.687, -0.508, 9.955], [-2.642, 10.677, 9.955], [-5.284, 8.135, 9.955], [-7.926, 5.593, 9.955], [-10.568, 3.051, 9.955], [-1.468, 1.525, 8.475], [-2.348, 5.084, 8.475], [-4.99, 2.542, 8.475], [-7.632, 0.0, 8.475], [-10.274, -2.542, 8.475], [-3.229, 8.644, 8.475], [-5.871, 6.101, 8.475], [-8.513, 3.559, 8.475], [-11.155, 1.017, 8.475], [-4.11, -1.017, 8.475], [-6.752, -3.559, 8.475], [-9.394, 7.118, 8.475], [-0.587, 11.186, 8.475], [-2.055, -0.508, 7.0], [-2.936, 3.051, 7.0], [-5.578, 0.508, 7.0], [-8.22, -2.034, 7.0], [-10.862, -4.576, 7.0], [-3.816, 6.61, 7.0], [-6.458, 4.068, 7.0], [-9.1, 1.525, 7.0], [-0.294, 5.593, 7.0], [-4.697, 10.169, 7.0], [-7.339, 7.627, 7.0], [-9.981, 5.084, 7.0], [-1.174, 9.152, 7.0]]}, "structure_after_dft": {"cell_A": [[0.0, 13.22, 0.0], [-11.449, -6.61, 0.0], [0.0, 0.0, 29.555]], "symbols": ["Sn", "Se", "Se", "Sn", "Se", "Se", "Sn", "Se", "Se", "Sn", "Se", "Se", "Sn", "Se", "Se", "Sn", "Se", "Se", "Sn", "Se", "Se", "Sn", "Se", "Se", "Sn", "Se", "Se", "Sn", "Se", "Se", "Sn", "Se", "Se", "Sn", "Se", "Se", "Se", "Se", "Se", "Se", "Se", "Se", "Se", "Se", "Se", "Se", "Se", "Se", "Se", "Ti", "Ti", "Ti", "Ti", "Ti", "Ti", "Ti", "Ti", "Ti", "Ti", "Ti", "Ti", "Ti", "Se", "Se", "Se", "Se", "Se", "Se", "Se", "Se", "Se", "Se", "Se", "Se", "Se", "Se", "Se", "Se", "Se", "Se", "Se", "Se", "Se", "Se", "Se", "Se", "Se", "Se", "Ti", "Ti", "Ti", "Ti", "Ti", "Ti", "Ti", "Ti", "Ti", "Ti", "Ti", "Ti", "Ti", "Se", "Se", "Se", "Se", "Se", "Se", "Se", "Se", "Se", "Se", "Se", "Se", "Se"], "positions_A": [[-11.543, 5.173, 20.912], [-11.545, 7.368, 22.495], [-9.629, 6.274, 19.335], [-7.724, 5.174, 20.916], [-7.716, 7.373, 22.498], [-5.812, 6.269, 19.334], [-9.626, 8.475, 20.931], [-9.621, 10.669, 22.531], [-7.714, 9.595, 19.355], [-11.538, 11.776, 20.972], [-11.548, 13.989, 22.537], [-9.633, 12.888, 19.396], [-5.81, 8.476, 20.914], [-5.794, 10.682, 22.5], [-3.907, 9.568, 19.332], [-7.715, 11.784, 20.955], [-7.709, 13.992, 22.526], [-5.825, 12.901, 19.343], [-9.634, 15.091, 20.965], [-9.638, 17.306, 22.509], [-7.741, 16.191, 19.356], [-2.002, 8.474, 20.94], [-2.005, 10.692, 22.494], [-0.103, 9.559, 19.361], [-3.903, 11.782, 20.897], [-3.898, 13.978, 22.488], [-1.994, 12.88, 19.315], [-5.813, 15.088, 20.924], [-5.814, 17.289, 22.499], [-3.902, 16.187, 19.333], [-1.997, 15.081, 20.909], [-2.007, 17.27, 22.513], [-0.066, 16.191, 19.36], [-3.907, 18.384, 20.922], [-3.912, 20.591, 22.503], [-1.987, 19.474, 19.37], [-0.004, -0.002, 15.979], [-0.895, 3.572, 15.946], [-3.53, 1.013, 15.987], [-6.178, -1.542, 15.957], [-8.829, -4.071, 15.949], [-1.753, 7.131, 15.936], [-4.404, 4.582, 15.968], [-7.042, 2.013, 15.95], [-9.692, -0.517, 15.912], [-2.636, 10.676, 15.978], [-5.29, 8.137, 15.969], [-7.926, 5.584, 15.97], [-10.552, 3.042, 15.943], [-1.483, 1.513, 14.51], [-2.363, 5.095, 14.479], [-4.984, 2.545, 14.494], [-7.628, -0.006, 14.466], [-10.299, -2.549, 14.464], [-3.239, 8.648, 14.493], [-5.88, 6.11, 14.496], [-8.498, 3.558, 14.482], [-11.148, 1.02, 14.46], [-4.113, -1.028, 14.503], [-6.774, -3.56, 14.484], [-9.408, 7.114, 14.49], [-0.586, 11.177, 14.494], [-2.06, -0.511, 13.031], [-2.942, 3.042, 13.023], [-5.564, 0.501, 13.02], [-8.219, -2.05, 13.003], [-10.877, -4.595, 13.017], [-3.826, 6.616, 13.016], [-6.45, 4.066, 13.021], [-9.09, 1.526, 12.999], [-0.306, 5.59, 12.996], [-4.698, 10.168, 13.022], [-7.344, 7.615, 13.021], [-9.982, 5.082, 13.021], [-1.181, 9.164, 13.011], [0.0, 0.0, 9.983], [-0.881, 3.559, 9.983], [-3.523, 1.017, 9.983], [-6.165, -1.525, 9.983], [-8.807, -4.068, 9.983], [-1.761, 7.118, 9.983], [-4.403, 4.576, 9.983], [-7.045, 2.034, 9.983], [-9.687, -0.508, 9.983], [-2.642, 10.677, 9.983], [-5.284, 8.135, 9.983], [-7.926, 5.593, 9.983], [-10.568, 3.051, 9.983], [-1.468, 1.525, 8.514], [-2.348, 5.084, 8.514], [-4.99, 2.542, 8.514], [-7.632, 0.0, 8.514], [-10.274, -2.542, 8.514], [-3.229, 8.644, 8.514], [-5.871, 6.101, 8.514], [-8.513, 3.559, 8.514], [-11.155, 1.017, 8.514], [-4.11, -1.017, 8.514], [-6.752, -3.559, 8.514], [-9.394, 7.118, 8.514], [-0.587, 11.186, 8.514], [-2.055, -0.508, 7.04], [-2.936, 3.051, 7.04], [-5.578, 0.508, 7.04], [-8.22, -2.034, 7.04], [-10.862, -4.576, 7.04], [-3.816, 6.61, 7.04], [-6.458, 4.068, 7.04], [-9.1, 1.525, 7.04], [-0.294, 5.593, 7.04], [-4.697, 10.169, 7.04], [-7.339, 7.627, 7.04], [-9.981, 5.084, 7.04], [-1.174, 9.152, 7.04]]}}], "run_times": ["starting structure from the learned potential PET-MAD, 2 runs (114 to 162 atoms): 41 to 45 s each on 16 vCPUs (AMD EPYC).", "r²SCAN+rVV10 relaxation in our DFT code, 2 runs (114 to 162 atoms): 618 to 3,068 s each on 60 vCPUs (Intel Xeon).", "r²SCAN+rVV10 single point in our DFT code, 2 runs (114 to 162 atoms): 186 to 387 s each on 60 vCPUs (Intel Xeon).", "r²SCAN+rVV10 single points on the whole and its two parts in our DFT code, 2 runs (114 to 162 atoms): 154 to 392 s each on 60 vCPUs (AMD EPYC)."]}